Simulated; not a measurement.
{"formula": "LaGeBO5", "space_group": "P3_1", "property": "point defect", "of": {"defect": "La vacancy"}, "method": {"name": "DD-RSH-CAM supercell at one k-point, with the atoms held where r²SCAN left them after a search in PBEsol, and corrected for its size", "program": "VASP 6.6.1, with our DFT code for the band gap and the permittivities, and pydefect 0.10.1 for the correction"}, "notes": ["Charges from +3 to −3 were calculated, in a supercell of 72 atoms whose images lie 9.8 Å apart. There, at one mean-value k-point, away from Γ, VASP relaxed 64 defect structures with PBEsol, and then, with r²SCAN, the best at each charge that the defect held. A relaxation stops, often at its first step in the second functional, once it is predicted to gain under 4 meV more in the first or 8 meV in the second, and that gain is counted. One that runs out of steps may have up to 50 meV left. The size correction (after Kumagai and Oba) uses a static permittivity of 11.3 to 11.8 by axis.", "Only the nearest neighbours are listed, so longer bonds may be left out.", "The remaining notes are on the crystal's structure and ground state.", "The gap in r²SCAN is typically 20 to 30% too narrow, by our tests."], "caution": "Some of these results are doubtful; see the notes after them.", "structure": {"cell": {"a": 7.016, "c": 6.866}, "sites": [["La", "3a", 0.0017, 0.412, 0], ["Ge", "3a", 0.4207, 0.006, 0.167], ["B", "3a", 0.0144, 0.8992, 0.9736], ["O", "3a", 0.0137, 0.0571, 0.11], ["O", "3a", 0.1394, 0.6126, 0.6728], ["O", "3a", 0.1549, 0.3479, 0.3452], ["O", "3a", 0.3266, 0.1419, 0.3257], ["O", "3a", 0.5478, 0.3897, 0.6564]], "relaxed_in": "r²SCAN", "starting_structure": "a measured one from the Crystallography Open Database"}, "values": {"host_band_gap_eV": 7.93, "stable_charges": [1, 0, -1, -3], "further_charges_may_be_stable": true, "transition_levels": [{"charges": "+1/0", "above_valence_band_eV": 2.58, "below_conduction_band_eV": 5.35}, {"charges": "0/-1", "above_valence_band_eV": 2.82, "below_conduction_band_eV": 5.11}, {"charges": "-1/-3", "above_valence_band_eV": 3.23, "below_conduction_band_eV": 4.7}]}, "ground_state": {"method": "r²SCAN", "program": "our DFT code", "energy_above_hull_meV_per_atom": 0, "magnetic_order": "none"}, "notes_on_the_results": {"notes": ["VASP then ran DD-RSH-CAM on six of the defect's structures and on the perfect cell, with the atoms held. Those are the states that were stable in r²SCAN or might become so, and the hybrid hasn't tested any other charge. The valence-band top is the perfect cell's highest level, moved by r²SCAN's step from its k-point to the true top, and the gap of 7.9 eV is DD-RSH-CAM's by our DFT code. DD-RSH-CAM's share of exact exchange falls from 100% at short range to 29% at long range, which is the inverse of the crystal's electronic permittivity, and is half way between at 0.3 Å.", "As the Fermi level rises through the gap, the defect's charge goes from +1 to 0, then −1, then −3. (+1/0) lies 2.58 eV above the valence-band top and 5.35 eV below the conduction-band bottom. (0/−1) lies 2.82 eV above the valence-band top and 5.11 eV below the conduction-band bottom. (−1/−3) lies 3.23 eV above the valence-band top and 4.70 eV below the conduction-band bottom. It takes more than one electron at once (negative U), and there the charge −2 lies 0.46 eV higher.", "Counting from the valence-band top, the study from r²SCAN's energies, in HSE06's gap of 6.1 eV, has (+1/−1) at 1.40 eV; (−1/−2) unsettled at 1.51 eV; (−2/−3) at 2.11 eV. That puts (+1/−1) 4.69 eV and (−2/−3) 3.98 eV below HSE06's conduction-band bottom. That study's energy at a charge of −2 isn't plain r²SCAN's, whose self-interaction tends to spread a carrier. The trapped hole's energy is taken from its orbital, as calculated in the same structure without that carrier.", "At a charge of −3, its 9 nearest O (at first 2.41 to 2.73 Å away) move by 0.1 to 0.4 Å outwards. At a charge of −1, one O atom nearby moves 1.3 Å, and then has 1 O at 1.48 Å. At a charge of 0, with one unpaired electron and 82% of the atoms' spin on one O, one O atom nearby moves 1.9 Å towards the site, and then has 1 O at 1.34 Å. At a charge of +1, one O atom nearby moves 2.6 Å, into the empty site, and then has 2 O at 1.41 to 1.49 Å.", "At a charge of +1, DD-RSH-CAM leaves a force of 2.3 eV/Å, net of any in the perfect cell, on an atom, so that state might gain up to some tenths of an eV by relaxing. With self-interaction taken out, the study in r²SCAN traps a hole 2.11 eV from the valence-band top, at a charge of −2. Methods can differ by half an eV or more on such a carrier, even on one structure.", "At a charge of +1, 0 and −1 at least one starting structure didn't settle, or rearranged the whole cell, and is left out. At a charge of −1 or above, the vacancy's holes can bond the anions around it in many ways. So further starting structures brought those anions together, or moved one towards the empty site. The most promising new structures, if any, were also relaxed in r²SCAN, and count where it finds them clearly lower. A still lower one isn't ruled out. Much of the conduction-band bottom lies on La, whose 4f levels r²SCAN misplaces, so the defect's levels are less sure than usual.", "The study in r²SCAN has these doubts, which the hybrid hasn't tested. With the Fermi level at the conduction-band bottom, Ge on La's site and a distant vacancy of Ge together cost 2.5 eV less, so there this vacancy may turn into such a pair.", "The charge 0 is stable by only 0.12 eV, which is within this method's error, so it may not be stable at all. In our tests on nine oxides of Zn, Cd or main-group metals, DD-RSH-CAM's gap was always wider than the measured one, by 0.7 eV on average. So this gap may be too wide, and levels may lie nearer one edge or both than is given."], "on_the_method": {"known_error": "This sort of defect wasn't checked systematically, but donors' levels deeper than 0.1 eV were 0.4 eV from measured ones on average, and anion vacancies' 0.2 eV."}}, "run_times": {"this_property": ["Our DFT code, r²SCAN DFPT permittivity and Born charges with their ground state (24 atoms, 4×4×4 k-mesh, further k-points of its own for the field's response): 17 s on 16 vCPUs (AMD EPYC).", "Our DFT code, RPA@r²SCAN dielectric matrix at one q-point with its ground state (24 atoms, 3 k-points, 1,221 empty bands, 150 eV screening cutoff): 49 s on 16 vCPUs (AMD EPYC).", "Our DFT code, DD-RSH-CAM single point (24 atoms, 18 k-points): 45 s on 16 vCPUs (AMD EPYC 9R45).", "Our DFT code, DD-RSH-CAM's screened stand-in single point with band energies (24 atoms, 18 k-points, bands at 2 k-points): 69 s on 16 vCPUs (AMD EPYC).", "Our DFT code, r²SCAN single point (24 atoms, 4×4×4 k-mesh): 19 s on 4 vCPUs (Intel Xeon 6975P-C).", "Our DFT code, HSE06 single point with band energies (24 atoms, 18 k-points, bands at 2 k-points): 72 s on 16 vCPUs (AMD EPYC).", "Our DFT code, r²SCAN single point with band energies (24 atoms, 80 k-points, bands at 4 k-points): 22 s on 4 vCPUs (AMD EPYC).", "Our DFT code, r²SCAN DFPT Γ-point phonons, permittivity and Born charges with their ground state (24 atoms, 4×4×4 k-mesh, further k-points of its own for the field's response): 65 s on 16 vCPUs (AMD EPYC).", "pydefect, finite-size charge corrections, 86 runs: 2 to 8 s each on 4 vCPUs, summing to 3.9 min.", "Its runs, timed or not, include those on the perfect crystal, and the semilocal search for the defect's structures."]}}